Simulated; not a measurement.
{"material": "amorphous SiO₂/largely crystalline HfO₂ with an oxide layer of 50% Ba and 50% Y", "family": "dipole layers between amorphous silica and largely crystalline hafnia", "design": {"dopant": "Y", "codopant": "Ba", "share": 50}, "added_cations_1e14_per_cm2": {"Ba": 3.63, "Y": 3.63}, "method": "Learned potentials made this structure. NEP89 quenched the two films, and PET-MAD relaxed them, and then, with every mass set to 25 u, melted the middle of the stack at 5000 K, held it at 3200 K for 4.5 ps, cooled it to 1400 K in 9 ps and then to 100 K, and relaxed it. r²SCAN at 500 eV (PAW, Γ point, dipole correction) then relaxed it for up to 12 steps, towards 0.12 eV/Å. Atoms tagged 0 stayed where the potentials put them, and those tagged 2 moved as one body. The undoped stacks' and crystalline oxides' values were calculated beforehand in the DFT code, with the same PAW files. A threshold shift is the vacuum step of a blank, which is the same stack with a layer of HfO₂, less this stack's.", "check_against_measurements": "This method missed its check: for six elements, differences between mean shifts were 0.32 V off, where 0.25 was allowed and predicting no change gives 0.44. That supports a large change's direction, and not its size. The other quantities are unchecked. No measured shift was compared for Ba. Measured with Y alone, in other stacks: −0.14 V for 0.1 nm of its oxide, and −0.22 V for 0.7 nm (Zheng et al., IEEE Transactions on Electron Devices, 2022).", "limits": "There is no silicon channel, gate metal or fixed charge, and the layer was put at the interface by hand. The potentials have no explicit long-range electrostatics. PET-MAD's energies favour large dipoles more than r²SCAN's do, so it probably exaggerates differences between layers. The slab's free faces can set its gap. The melt's height is fixed by an assumed volume for each oxide, which the added thickness mostly repeats.", "note": "This is one small glass. Its step scatters from glass to glass by 0.6 to 1.2 V, depending on the layer, so only the mean of many is a prediction. A state's shares are as the DFT code divides it among the atoms, and another division would give other shares.", "zero_of_the_shifts": "The blank only adds HfO₂ to HfO₂, which should shift nothing, yet its vacuum step lies 0.26 ± 0.05 V from that of the stack with no layer, for an unknown cause. So the zero of these shifts is unsure by about that much, and those from the blank were mostly more negative than the measured ones.", "threshold_shift_of_all_cells_V": {"mean": -1.091, "standard_error": 0.063, "cells": 128, "mean_from_the_stack_with_no_layer": -0.827}, "r2SCAN": {"vacuum_step_hafnia_less_silica_eV": -0.75, "slab_gap_eV": 4.105, "highest_filled_state_shares": {"O": 0.94, "Si": 0.02, "Hf": 0.02, "Y": 0.01, "Ba": 0.01}, "lowest_empty_state_shares": {"O": 0.4, "Si": 0.0, "Hf": 0.6, "Y": 0.0, "Ba": 0.0}, "threshold_shift_V": -0.677, "largest_force_left_eV_per_angstrom": 0.091, "dopants": {"Ba": {"effective_coordination_number": 5.92, "oxygen_bond_angstrom": 2.734, "share_of_its_oxygens_on_Si": 0.62, "share_of_its_oxygens_on_Hf": 0.38}, "Y": {"effective_coordination_number": 5.3, "oxygen_bond_angstrom": 2.277, "share_of_its_oxygens_on_Si": 0.52, "share_of_its_oxygens_on_Hf": 0.48}}, "Si_O_Si_bridges": 42, "oxygens_on_one_Si": 12, "O_O_bonds": 0}, "structure_from_the_learned_potentials": {"cell_angstrom": [10.5, 10.5, 30.0], "elements": "O Si Si Si O O O Si O O O Si Si O Si O Si Si Si O Si O O Si O O O Si Si O O O O O Si O O Si O O Si O O O O Si O O Si O O O O Si O Si O O O Si Si O O Si O O O O O O O O O O O O O O O Hf O O O Hf O O O Hf O O Hf O Hf O O O O Hf O O O Hf O O Hf O O Hf Hf Hf O O O Hf O Hf O O O O O Hf Hf Hf Hf O O O Hf Hf O O Hf O O O Hf Hf Hf O Hf O O O O O O O Y O Ba O O Ba O O Ba O Y Ba Y Y", "tags": "001111000001101110010001101001100011101001111100110101001111100011011110122121111112121212212111211222211221211221212212121221111222122211212221111111111111111111", "positions_angstrom": [[3.377, 3.662, 6.162], [4.443, 4.417, 7.145], [7.114, 6.532, 9.299], [4.258, 2.136, 11.514], [8.628, 4.682, 14.749], [2.327, 7.299, 12.005], [4.053, 10.207, 8.61], [3.452, 9.07, 7.607], [10.32, 10.194, 5.975], [0.429, 7.787, 7.258], [9.6, 4.135, 7.473], [4.855, 8.148, 14.481], [4.927, 9.937, 10.003], [0.727, 4.237, 5.518], [5.596, 2.165, 14.202], [4.716, 0.701, 10.96], [0.794, 7.078, 11.552], [1.226, 7.245, 8.607], [0.24, 4.218, 8.592], [6.603, 3.399, 13.709], [5.361, 7.169, 7.09], [0.87, 9.965, 8.43], [9.397, 2.346, 5.484], [7.961, 9.351, 10.474], [0.62, 1.274, 10.328], [4.699, 8.564, 6.703], [0.074, 9.87, 14.107], [9.644, 3.925, 5.886], [10.428, 0.563, 9.105], [4.339, 8.571, 10.689], [9.114, 10.199, 9.68], [4.219, 6.012, 7.023], [7.773, 5.666, 8.117], [6.551, 6.678, 6.098], [1.494, 1.752, 11.605], [8.883, 2.037, 14.261], [10.086, 3.79, 9.985], [0.819, 9.331, 6.93], [4.339, 2.226, 13.118], [2.749, 7.837, 8.445], [1.814, 3.294, 6.364], [8.003, 7.61, 10.143], [2.786, 2.529, 10.978], [6.456, 8.348, 14.561], [4.93, 2.532, 15.596], [3.881, 7.292, 11.542], [6.019, 4.172, 6.753], [0.948, 5.666, 8.703], [0.155, 8.258, 14.231], [10.327, 7.725, 12.668], [9.992, 1.498, 7.852], [0.435, 5.496, 11.723], [1.41, 1.772, 5.954], [4.877, 4.638, 10.07], [2.364, 9.515, 6.479], [7.235, 5.285, 6.608], [4.695, 7.32, 12.956], [5.187, 3.334, 10.938], [0.632, 7.701, 10.072], [10.198, 4.049, 11.581], [8.238, 3.437, 13.791], [4.112, 3.984, 8.67], [5.928, 7.349, 8.618], [10.37, 1.303, 6.27], [6.373, 5.388, 10.19], [0.635, 2.967, 12.315], [1.483, 3.366, 7.962], [8.017, 9.404, 12.068], [6.529, 9.79, 9.801], [8.739, 4.006, 12.266], [3.98, 5.83, 10.77], [8.346, 4.826, 5.491], [0.974, 7.529, 18.439], [3.413, 5.358, 22.698], [10.412, 0.107, 22.695], [8.643, 1.366, 20.783], [6.912, 7.886, 22.508], [2.99, 4.155, 19.277], [1.663, 6.639, 20.795], [3.44, 8.128, 20.3], [5.086, 6.722, 20.874], [1.598, 1.951, 20.776], [3.891, 9.263, 18.499], [10.413, 3.884, 24.084], [6.358, 0.776, 14.134], [8.661, 2.591, 24.455], [1.876, 4.99, 16.844], [1.662, 1.221, 22.978], [5.196, 1.378, 20.872], [5.161, 7.843, 24.464], [3.413, 3.883, 24.081], [6.992, 9.5, 19.13], [5.164, 1.22, 22.978], [9.682, 9.28, 19.118], [1.149, 9.431, 16.573], [8.731, 10.142, 16.781], [3.411, 2.632, 22.494], [8.518, 0.386, 18.627], [6.788, 1.501, 18.737], [1.666, 5.031, 24.515], [3.412, 0.105, 22.692], [8.662, 6.476, 22.995], [1.662, 2.59, 24.449], [5.209, 3.873, 20.525], [1.686, 5.598, 18.696], [8.663, 10.287, 24.512], [10.413, 5.36, 22.702], [6.72, 7.995, 20.415], [10.411, 9.14, 24.09], [0.316, 8.196, 20.393], [3.506, 6.718, 18.748], [5.162, 2.589, 24.45], [10.405, 2.636, 22.497], [8.579, 5.536, 19.274], [5.163, 5.03, 24.514], [9.977, 8.481, 17.131], [10.403, 7.887, 22.509], [8.66, 7.844, 24.47], [4.858, 4.757, 17.302], [6.911, 2.634, 22.495], [7.118, 4.255, 18.775], [8.662, 1.224, 22.98], [6.96, 2.834, 20.314], [5.164, 6.472, 22.992], [6.914, 3.883, 24.083], [8.666, 6.981, 20.747], [5.081, 9.255, 20.76], [1.432, 7.452, 14.801], [5.218, 0.122, 19.222], [3.412, 9.139, 24.087], [6.914, 5.359, 22.7], [1.664, 10.286, 24.509], [10.231, 2.744, 20.332], [5.161, 10.286, 24.51], [1.66, 7.844, 24.462], [8.664, 5.032, 24.516], [5.096, 5.326, 19.112], [3.497, 2.594, 20.385], [6.912, 9.138, 24.09], [9.119, 6.592, 17.666], [1.662, 6.473, 22.992], [6.913, 0.106, 22.695], [3.41, 7.884, 22.507], [0.009, 4.54, 19.202], [1.837, 9.315, 20.623], [1.937, 2.193, 15.709], [3.796, 9.331, 14.88], [6.681, 6.683, 18.909], [2.009, 0.283, 14.721], [8.623, 3.98, 20.764], [6.861, 5.986, 16.198], [9.312, 7.942, 15.135], [4.382, 6.961, 15.517], [2.664, 5.29, 14.336], [3.849, 1.593, 18.671], [1.965, 0.648, 12.604], [10.224, 3.206, 16.357], [9.854, 1.897, 18.559], [3.483, 3.057, 17.018], [7.778, 6.797, 12.846], [8.191, 10.282, 14.298], [2.89, 8.145, 16.825]]}, "structure_after_r2SCAN": {"cell_angstrom": [10.5, 10.5, 30.0], "elements": "O Si Si Si O O O Si O O O Si Si O Si O Si Si Si O Si O O Si O O O Si Si O O O O O Si O O Si O O Si O O O O Si O O Si O O O O Si O Si O O O Si Si O O Si O O O O O O O O O O O O O O O Hf O O O Hf O O O Hf O O Hf O Hf O O O O Hf O O O Hf O O Hf O O Hf Hf Hf O O O Hf O Hf O O O O O Hf Hf Hf Hf O O O Hf Hf O O Hf O O O Hf Hf Hf O Hf O O O O O O O Y O Ba O O Ba O O Ba O Y Ba Y Y", "tags": "001111000001101110010001101001100011101001111100110101001111100011011110122121111112121212212111211222211221211221212212121221111222122211212221111111111111111111", "positions_angstrom": [[3.377, 3.662, 6.162], [4.443, 4.417, 7.145], [7.109, 6.528, 9.296], [4.248, 2.128, 11.484], [8.566, 4.606, 14.708], [2.305, 7.323, 11.947], [4.053, 10.207, 8.61], [3.452, 9.07, 7.607], [10.32, 10.194, 5.975], [0.429, 7.787, 7.258], [9.6, 4.135, 7.473], [4.792, 8.09, 14.445], [4.938, 9.936, 9.988], [0.727, 4.237, 5.518], [5.552, 2.139, 14.156], [4.741, 0.704, 10.94], [0.772, 7.065, 11.517], [1.226, 7.245, 8.607], [0.24, 4.218, 8.592], [6.57, 3.342, 13.602], [5.361, 7.169, 7.09], [0.87, 9.965, 8.43], [9.397, 2.346, 5.484], [7.955, 9.341, 10.451], [0.588, 1.286, 10.331], [4.699, 8.564, 6.703], [0.016, 9.812, 14.023], [9.644, 3.925, 5.886], [10.428, 0.563, 9.105], [4.348, 8.573, 10.67], [9.114, 10.189, 9.669], [4.219, 6.012, 7.023], [7.773, 5.666, 8.117], [6.551, 6.678, 6.098], [1.489, 1.737, 11.594], [8.834, 1.976, 14.16], [10.084, 3.779, 9.976], [0.819, 9.331, 6.93], [4.29, 2.211, 13.085], [2.749, 7.837, 8.445], [1.814, 3.294, 6.364], [8.004, 7.605, 10.128], [2.775, 2.501, 10.942], [6.391, 8.281, 14.555], [4.91, 2.576, 15.537], [3.86, 7.294, 11.504], [6.019, 4.172, 6.753], [0.948, 5.666, 8.703], [0.086, 8.203, 14.154], [10.254, 7.692, 12.587], [9.992, 1.498, 7.852], [0.473, 5.471, 11.694], [1.41, 1.772, 5.954], [4.867, 4.64, 10.062], [2.364, 9.515, 6.479], [7.235, 5.285, 6.608], [4.669, 7.293, 12.911], [5.17, 3.345, 10.94], [0.593, 7.701, 10.046], [10.21, 4.036, 11.565], [8.201, 3.385, 13.716], [4.112, 3.984, 8.67], [5.928, 7.349, 8.618], [10.37, 1.303, 6.27], [6.361, 5.388, 10.184], [0.654, 2.966, 12.314], [1.483, 3.366, 7.962], [7.965, 9.384, 12.045], [6.532, 9.782, 9.76], [8.742, 3.994, 12.225], [3.954, 5.833, 10.736], [8.346, 4.826, 5.491], [0.813, 7.42, 18.329], [3.253, 5.255, 22.574], [10.252, 0.004, 22.571], [8.487, 1.262, 20.653], [6.752, 7.782, 22.383], [2.839, 4.052, 19.168], [1.498, 6.53, 20.675], [3.282, 8.04, 20.192], [4.929, 6.626, 20.753], [1.439, 1.842, 20.651], [3.743, 9.16, 18.382], [10.253, 3.781, 23.959], [6.278, 0.732, 14.127], [8.501, 2.487, 24.331], [1.753, 4.904, 16.736], [1.502, 1.118, 22.853], [5.043, 1.269, 20.748], [5.002, 7.74, 24.339], [3.253, 3.78, 23.956], [6.852, 9.4, 19.025], [5.004, 1.117, 22.853], [9.522, 9.181, 19.012], [1.013, 9.299, 16.472], [8.598, 10.046, 16.66], [3.251, 2.528, 22.37], [8.368, 0.288, 18.503], [6.639, 1.398, 18.614], [1.506, 4.927, 24.39], [3.252, 0.002, 22.568], [8.503, 6.373, 22.87], [1.502, 2.487, 24.324], [5.048, 3.761, 20.414], [1.535, 5.492, 18.59], [8.503, 10.184, 24.387], [10.253, 5.257, 22.578], [6.568, 7.891, 20.292], [10.252, 9.037, 23.966], [0.155, 8.081, 20.28], [3.337, 6.624, 18.653], [5.003, 2.486, 24.325], [10.245, 2.532, 22.372], [8.427, 5.417, 19.168], [5.003, 4.926, 24.389], [9.837, 8.369, 17.045], [10.244, 7.784, 22.384], [8.5, 7.741, 24.345], [4.69, 4.721, 17.21], [6.751, 2.53, 22.371], [6.951, 4.153, 18.664], [8.502, 1.12, 22.856], [6.798, 2.726, 20.196], [5.005, 6.369, 22.867], [6.754, 3.779, 23.958], [8.515, 6.879, 20.62], [4.929, 9.155, 20.641], [1.356, 7.362, 14.68], [5.074, 0.014, 19.101], [3.253, 9.035, 23.962], [6.755, 5.255, 22.575], [1.504, 10.182, 24.384], [10.076, 2.627, 20.207], [5.002, 10.182, 24.385], [1.5, 7.741, 24.337], [8.504, 4.928, 24.391], [4.937, 5.234, 19.03], [3.336, 2.481, 20.263], [6.753, 9.035, 23.965], [8.978, 6.476, 17.56], [1.503, 6.37, 22.867], [6.754, 0.002, 22.571], [3.25, 7.78, 22.382], [-0.138, 4.419, 19.084], [1.667, 9.205, 20.506], [1.873, 2.115, 15.607], [3.735, 9.266, 14.841], [6.527, 6.584, 18.79], [1.946, 0.194, 14.67], [8.465, 3.875, 20.644], [6.713, 5.828, 16.121], [9.233, 7.872, 15.027], [4.283, 6.877, 15.426], [2.616, 5.184, 14.233], [3.712, 1.497, 18.552], [1.954, 0.607, 12.561], [10.164, 3.141, 16.273], [9.718, 1.783, 18.432], [3.383, 2.979, 16.926], [7.703, 6.782, 12.824], [8.123, 10.239, 14.264], [2.758, 8.009, 16.734]]}, "run_times": ["melt and quench of 2 cells with the learned potential PET-MAD, 64 runs (162 atoms): 2,029 to 4,530 s each on 4 vCPUs (AMD EPYC, Intel Xeon).", "r²SCAN relaxation, 128 runs (162 atoms): 105 to 1,453 s each on 16 vCPUs (AMD EPYC, Intel Xeon).", "HSE06 single point, 4 runs (162 atoms): 361 to 460 s each on 16 vCPUs (AMD EPYC)."]}